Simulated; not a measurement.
{"material": "Li2Sr3", "space_group": "P4_2/mnm (136)", "method": "Plane-wave PAW DFT in our DFT code, on a perfect, fully ordered crystal, which may really be disordered, or stable only at another pressure or temperature. The main method, r²SCAN, relaxed it at 0 K within its space group, and searched its primitive cell for a lower electronic or magnetic state. Its Fermi surface is in r²SCAN, PBEsol, LAK (the meta-GGA of Lebeda, Aschebrock and Kümmel), HSE06 and r²SCAN with spin–orbit coupling, all from that structure and any moments, with no further search. Spin–orbit coupling is left out unless it's named. The interpolated bands were cut into sheets at a row of energies, for a thermal mean at 295 K, and Chambers's formula was summed over the electrons' semiclassical orbits on them, without magnetic breakdown. Except in any section on phonons, the scattering isn't calculated. Every state is assumed to have either the same mean free path λ or the same relaxation time, whose size then cancels from the weak-field Hall coefficient. In r²SCAN, PBEsol, LAK, HSE06 and r²SCAN with spin–orbit coupling the sheets are the program's coarser ones, since the run with the usual ones failed. The Hall tensors for assumed scattering in r²SCAN, PBEsol, LAK, HSE06 and r²SCAN with spin–orbit coupling, at 295 K, and any bands' parts of them, come instead from further runs, in which our own code summed the weak-field limit of Chambers's formula over the sheets' triangles, with no orbits. Those sheets were cut at the usual accuracy, though in LAK, HSE06 and r²SCAN with spin–orbit coupling without the program's optional refinement.", "definitions": "The Hall tensor R is that of E = (R B) × J, and is negative for electrons. Its mean is a third of its trace. The Hall density is 1/|eR|, from that mean, and counts the carriers only for a single round pocket. ρλ is the resistivity times an equal path, and its mean is that of the mean conductivity. The Hall mobility is the size of the mean R over the mean resistivity, so in an anisotropic metal it mixes directions. It's left out where the anisotropy is extreme, or puts it above the mobility for every choice of axes. The ballistic conductance is per area of the named plane. x lies along a, y in the plane of a and b, and z at right angles to both.", "tests": "Our tests, as shares of a Hall tensor's largest component (or of 0.5e-10 m³/C, if that is more), for assumed scattering: in the main method, finer meshes and sheets moved about 4,000 metals' tensors at 0 K by a median 0.3%, about one in 100 by over 10%, and the worst by 56%. Our own sum over the triangles stands in for the orbits where the usual sheets failed, where ρλ differs over tenfold between directions, or where the tensors at 0 and 295 K lie very far apart. In PBEsol, VASP with BoltzTraP2 repeated 131 cells of up to 8 atoms within a median 2.5% for equal paths and 5% for equal times, though a tenth were over about 20% off, and the worst 73%. The finer settings moved the mean transverse magnetoresistance at 100 T nm by a median 0.3% of itself and up to 20%, where it's over 0.001%. HSE06's k-mesh is twice as coarse as the others', and neither it nor the phonons' meshes were tested.", "lab_check": "Our Hall coefficients missed their lab check, which was fixed beforehand for equal paths. In 15 nonmagnetic compounds at room temperature, two of them silicides and none an aluminide, the main method's differed from the measured ones by a median 59%, with one sign wrong, and 5 of 14 elements' signs were wrong too. For equal times the compounds' differed by 57%, with no sign wrong. With the phonons' own scattering they differed by 39%, with no sign wrong, in the 14 that gave a value. Most of the measurements are of films or were read off figures, and three doubtful ones were left out. Other studies of three of our worst misses, which we looked for only afterwards, differ from those used by up to tenfold and lie nearer to ours, so these figures may overstate our errors up to twofold.", "doubts": ["Some of these results are doubtful; see the notes after them."], "with_the_phonons'_scattering": "Its phonons weren't calculated, so its stability is unchecked too.", "Hall_coefficient_at_295_K_for_assumed_scattering_1e-10_m3_C": {"r²SCAN": {"equal_mean_free_paths": {"field along a": 8.68, "field along c": -9.85, "mean": 2.5}, "equal_relaxation_times": {"field along a": 4.75, "field along c": -11.0, "mean": -0.484}}, "PBEsol": {"equal_mean_free_paths": {"field along a": 11.8, "field along c": -11.9, "mean": 3.89}, "equal_relaxation_times": {"field along a": 8.21, "field along c": -14.0, "mean": 0.815}}, "LAK": {"equal_mean_free_paths": {"field along a": 8.95, "field along c": -11.2, "mean": 2.23}, "equal_relaxation_times": {"field along a": 4.95, "field along c": -12.0, "mean": -0.703}}, "HSE06": {"equal_mean_free_paths": {"field along a": 9.27, "field along c": -9.89, "mean": 2.88}, "equal_relaxation_times": {"field along a": 4.67, "field along c": -9.62, "mean": -0.093}}, "r²SCAN with spin–orbit coupling": {"equal_mean_free_paths": {"field along a": 8.82, "field along c": -10.8, "mean": 2.3}, "equal_relaxation_times": {"field along a": 4.46, "field along c": -11.7, "mean": -0.91}}}, "its_mean_for_equal_paths": {"sign": "All 5 methods with a value have it positive, though they share that assumption.", "range_across_methods_1e-10_m3_C": 1.66, "as_percent_of_their_mean_size": 60.0, "equal_times_give_the_opposite_sign_in": ["r²SCAN", "LAK", "HSE06", "r²SCAN with spin–orbit coupling"]}, "from_that_mean": {"PBEsol": {"sign": "as of holes", "Hall_density_1e22_per_cm3": 1.61, "Hall_density_per_atom": 0.683, "Hall_mobility_for_each_nm_of_path_cm2_V_s": 1.09}}, "by_band_in_r²SCAN_for_equal_paths": {"about": "The bands near the Fermi level, upwards in energy, but for those with next to no part. Two that a screw axis sticks together on a face of the zone count as one.", "bands": [{"percent_of_the_conductivity": 0.0, "part_of_the_mean_Hall_coefficient_1e-10_m3_C": 0.065}, {"percent_of_the_conductivity": 3.1, "part_of_the_mean_Hall_coefficient_1e-10_m3_C": 2.17}, {"percent_of_the_conductivity": 47.8, "part_of_the_mean_Hall_coefficient_1e-10_m3_C": 16.2}, {"percent_of_the_conductivity": 47.1, "part_of_the_mean_Hall_coefficient_1e-10_m3_C": -14.2}, {"percent_of_the_conductivity": 1.9, "part_of_the_mean_Hall_coefficient_1e-10_m3_C": -1.74}]}, "magnetoresistance": {"about": "The rise of the resistivity in a field, in % and to no finer than 0.001, for equal paths. It depends only on the field times the path. A mean is over fields and currents along x, y and z. These values have no lab check.", "transverse_mean": {"r²SCAN": {"100 T nm": 9.3, "1000 T nm": 150.0}, "PBEsol": {"100 T nm": 8.8, "1000 T nm": 140.0}, "LAK": {"100 T nm": 8.8, "1000 T nm": 140.0}, "HSE06": {"100 T nm": 9.8, "1000 T nm": 150.0}, "r²SCAN with spin–orbit coupling": {"100 T nm": 9.7, "1000 T nm": 150.0}}, "longitudinal_mean": {"r²SCAN": {"100 T nm": 5.7, "1000 T nm": 51.0}, "PBEsol": {"100 T nm": 5.1, "1000 T nm": 50.0}, "LAK": {"100 T nm": 5.3, "1000 T nm": 49.0}, "HSE06": {"100 T nm": 6.0, "1000 T nm": 52.0}, "r²SCAN with spin–orbit coupling": {"100 T nm": 5.4, "1000 T nm": 46.0}}, "in_r²SCAN_at_100_T_nm": {"field along x": {"current along x": 6.7, "current along y": 9.4, "current along z": 9.5}, "field along y": {"current along x": 9.4, "current along y": 6.7, "current along z": 9.5}, "field along z": {"current along x": 9.1, "current along y": 9.1, "current along z": 3.5}}}, "Fermi_surface": {"r²SCAN": {"rho_lambda_1e-16_ohm_m2": {"along a": 33.8, "along c": 31.1, "mean": 32.8}, "mean_speed_1e5_m_s": 3.92, "ballistic_conductance_1e15_S_m2": {"(001)": 0.225, "(100)": 0.226, "(110)": 0.21, "(101)": 0.237, "(111)": 0.23}}, "PBEsol": {"rho_lambda_1e-16_ohm_m2": {"along a": 35.6, "along c": 35.6, "mean": 35.6}, "mean_speed_1e5_m_s": 3.43, "ballistic_conductance_1e15_S_m2": {"(001)": 0.196, "(100)": 0.212, "(110)": 0.194, "(101)": 0.218, "(111)": 0.211}}, "LAK": {"rho_lambda_1e-16_ohm_m2": {"along a": 35.4, "along c": 30.9, "mean": 33.8}, "mean_speed_1e5_m_s": 3.94, "ballistic_conductance_1e15_S_m2": {"(001)": 0.224, "(100)": 0.217, "(110)": 0.204, "(101)": 0.232, "(111)": 0.224}}, "HSE06": {"rho_lambda_1e-16_ohm_m2": {"along a": 32.7, "along c": 29.7, "mean": 31.6}, "mean_speed_1e5_m_s": 4.62, "ballistic_conductance_1e15_S_m2": {"(001)": 0.235, "(100)": 0.234, "(110)": 0.216, "(101)": 0.247, "(111)": 0.239}}, "r²SCAN with spin–orbit coupling": {"rho_lambda_1e-16_ohm_m2": {"along a": 34.6, "along c": 31.2, "mean": 33.4}, "mean_speed_1e5_m_s": 3.89, "ballistic_conductance_1e15_S_m2": {"(001)": 0.223, "(100)": 0.221, "(110)": 0.205, "(101)": 0.234, "(111)": 0.227}}}, "at_0_K": {"Hall_coefficient_1e-10_m3_C": {"r²SCAN": {"equal_mean_free_paths": {"field along a": 12.3, "field along c": -10.4, "mean": 4.72}, "equal_relaxation_times": {"field along a": 3.84, "field along c": -13.1, "mean": -1.81}}}, "largest_change_of_a_component_with_finer_meshes_and_sheets_in_r²SCAN": {"equal_mean_free_paths": {"1e-10_m3_C": 0.094, "percent_of_the_largest_component": 0.8}, "equal_relaxation_times": {"1e-10_m3_C": 0.036, "percent_of_the_largest_component": 0.3}}}, "copper_calculated_likewise": {"Hall_coefficient_at_295_K_1e-10_m3_C": {"with_the_phonons'_scattering": {"r²SCAN": -0.399, "PBEsol": -0.389, "RPBE": -0.477}, "equal_mean_free_paths": {"r²SCAN": -0.357, "PBEsol": -0.358, "LAK": -0.35, "HSE06": -0.375}, "equal_relaxation_times": {"r²SCAN": -0.452, "PBEsol": -0.453, "LAK": -0.444, "HSE06": -0.472}}, "transverse_magnetoresistance_at_100_T_nm_percent": {"r²SCAN": 0.027, "PBEsol": 0.027, "LAK": 0.027, "HSE06": 0.028}}, "structure_in_r²SCAN": {"conventional_cell": {"lengths_A": [9.8306, 9.8306, 8.8071], "angles_deg": [90.0, 90.0, 90.0]}, "primitive_vectors_A": [[9.8306, 0.0, 0.0], [0.0, 9.8306, 0.0], [0.0, 0.0, 8.8071]], "fractional_sites": [["Li", 0.1138, 0.1138, 0.1818], ["Li", 0.8862, 0.8862, 0.1818], ["Li", 0.3862, 0.6138, 0.6818], ["Li", 0.6138, 0.3862, 0.6818], ["Li", 0.3862, 0.6138, 0.3182], ["Li", 0.6138, 0.3862, 0.3182], ["Li", 0.1138, 0.1138, 0.8182], ["Li", 0.8862, 0.8862, 0.8182], ["Sr", 0.0, 0.5, 0.25], ["Sr", 0.0, 0.5, 0.75], ["Sr", 0.5, 0.0, 0.25], ["Sr", 0.5, 0.0, 0.75], ["Sr", 0.3506, 0.3506, 0.0], ["Sr", 0.6494, 0.6494, 0.0], ["Sr", 0.1494, 0.8506, 0.5], ["Sr", 0.8506, 0.1494, 0.5], ["Sr", 0.2105, 0.7895, 0.0], ["Sr", 0.7895, 0.2105, 0.0], ["Sr", 0.7105, 0.7105, 0.5], ["Sr", 0.2895, 0.2895, 0.5]]}, "notes_on_the_results": {"doubts": ["In r²SCAN the search found a spin-polarised state 3 meV an atom lower, with next to no net moment on any atom. It wasn't taken, so the values are those of the state without spin. r²SCAN tends to overstate metals' magnetism, so the real crystal may have no such state.", "In HSE06 the program warned of a possible lower state, with a gap or unpaired spins, though true metals can get that warning too. None was searched for.", "The mean Hall coefficient's sign depends on the scattering: r²SCAN's for equal paths is the opposite of that for equal times, and so may be wrong.", "In r²SCAN its bands' parts of the mean Hall coefficient for equal paths nearly cancel, so unequal scattering could change even its sign."]}, "run_times": ["r²SCAN relaxation of the crystal, with a search for lower electronic states, in our DFT code (20 atoms): 3,511 s on 32 vCPUs (AMD EPYC).", "r²SCAN Fermi sheets at 295 K, with their orbits in a magnetic field, in our DFT code, in which at least one calculation stopped for want of memory: 486 s on 16 vCPUs (Intel Xeon).", "r²SCAN Fermi sheets at 295 K, with their orbits in a magnetic field, in our DFT code (20 atoms): 566 s on 16 vCPUs (Intel Xeon).", "r²SCAN Fermi sheets at 0 K, with their orbits in a magnetic field, in our DFT code, 2 runs (20 atoms): 47 to 139 s each on 16 vCPUs (AMD EPYC, Intel Xeon).", "PBEsol Fermi sheets at 295 K, with their orbits in a magnetic field, in our DFT code, in which at least one calculation stopped for want of memory: 151 s on 16 vCPUs (Intel Xeon).", "PBEsol Fermi sheets at 295 K, with their orbits in a magnetic field, in our DFT code (20 atoms): 87 s on 16 vCPUs (AMD EPYC).", "LAK Fermi sheets at 295 K, with their orbits in a magnetic field, in our DFT code, in which at least one calculation stopped for want of memory: 245 s on 16 vCPUs (Intel Xeon).", "LAK Fermi sheets at 295 K, with their orbits in a magnetic field, in our DFT code (20 atoms): 132 s on 16 vCPUs (AMD EPYC).", "HSE06 Fermi sheets at 295 K, with their orbits in a magnetic field, in our DFT code, in which at least one calculation stopped for want of memory: 171 s on 16 vCPUs (Intel Xeon).", "HSE06 Fermi sheets at 295 K, with their orbits in a magnetic field, in our DFT code (20 atoms): 245 s on 16 vCPUs (Intel Xeon).", "r²SCAN with spin–orbit coupling Fermi sheets at 295 K, with their orbits in a magnetic field, in our DFT code, in which at least one calculation stopped for want of memory, 2 runs: 283 to 523 s each on 16 vCPUs (Intel Xeon).", "r²SCAN with spin–orbit coupling Fermi sheets at 295 K, with their orbits in a magnetic field, in our DFT code (20 atoms): 108 s on 32 vCPUs (AMD EPYC).", "r²SCAN Fermi sheets at 295 K, for the sum over their triangles, in our DFT code (20 atoms): 1,265 s on 16 vCPUs (Intel Xeon).", "PBEsol Fermi sheets at 295 K, for the sum over their triangles, in our DFT code, 2 runs (20 atoms): 122 to 674 s each on 16 vCPUs (Intel Xeon).", "LAK Fermi sheets at 295 K, for the sum over their triangles, in our DFT code (20 atoms): 79 s on 16 vCPUs (AMD EPYC).", "HSE06 Fermi sheets at 295 K, for the sum over their triangles, in our DFT code (20 atoms): 121 s on 16 vCPUs (AMD EPYC).", "r²SCAN with spin–orbit coupling Fermi sheets at 295 K, for the sum over their triangles, in our DFT code, in which at least one calculation stopped for want of memory: 148 s on 16 vCPUs (AMD EPYC).", "r²SCAN with spin–orbit coupling Fermi sheets at 295 K, for the sum over their triangles, in our DFT code, in which at least one calculation stopped for want of memory: 137 s on 32 vCPUs (Intel Xeon).", "r²SCAN with spin–orbit coupling Fermi sheets at 295 K, for the sum over their triangles, in our DFT code (20 atoms): 575 s on 32 vCPUs (Intel Xeon)."]}